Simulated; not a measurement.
{"formula": "CoP2", "space_group": "P2_1/c", "property": "relaxed structure and ground state", "method": {"name": "B3LYP", "program": "dft", "in_general": "The crystal is relaxed with density functional theory in a plane-wave PAW code, using B3LYP, a hybrid functional that was fitted to molecules, with a fifth of exact exchange, with spin. DFT starts from a learned potential's guess (PET-MAD or PET-OMat) where that lies near the starting structure, and from the starting structure too where the guess goes far. A few collinear magnetic orders are tried wherever a moment survives, and the relaxation keeps the starting symmetry unless such an order lowers it. All this is at 0 K, for perfectly ordered crystals, without zero-point energy, spin–orbit coupling, a Hubbard U or long-range dispersion forces. Here r²SCAN relaxes each crystal first and searches its magnetic orders. B3LYP then relaxes it again on a coarser k-mesh, and its energy is corrected to the usual mesh by the change that r²SCAN shows between the two. In HSE06, where we tested it, that leaves an error of about 2 meV per atom in an insulator, and up to 20 in a metal. Where both functionals give a crystal no moments and a gap of over 0.15 eV, and r²SCAN shows that the coarser mesh displaces its structure, that is corrected in the same way.", "caveats": ["The hcp Co that was compared keeps the crystal's symmetry. In our tests in HSE06, a state of its d orbitals with lower symmetry lay up to 0.11 eV per atom below that, though still above fcc Co.", "If this gap lies between the filled and the empty d levels of Co, a hybrid may overstate it, since in pyrite HSE06 sets such levels over 1 eV farther apart than GW does (Zhang and Jiang, 2021, Front. Chem. 9, 747972)."]}, "notes": ["The hcp Co that was compared keeps the crystal's symmetry. In our tests in HSE06, a state of its d orbitals with lower symmetry lay up to 0.11 eV per atom below that, though still above fcc Co."], "values": {"volume_Å3_per_atom": 13.39, "density_g_per_cm3": 5.0, "formation_energy_eV_per_atom": -0.34, "band_gap_eV": 1.05, "least_direct_gap_eV": 1.05, "magnetic_order": "none"}, "structure": {"cell": {"a": 5.593, "b": 5.601, "c": 5.644, "beta": 114.68}, "sites": [["Co", "4e", 0.2289, 0.0023, 0.2157], ["P", "4e", 0.1606, 0.1261, 0.8207], ["P", "4e", 0.341, 0.6244, 0.1374]], "relaxed_in": "B3LYP", "starting_structure": "a measured one from the Crystallography Open Database", "before_relaxation": {"space_group": "P2_1/c", "cell": {"a": 5.551, "b": 5.549, "c": 5.614, "beta": 114.71}, "sites": [["Co", "4e", 0.2292, 0.0012, 0.2141], ["P", "4e", 0.1617, 0.1279, 0.818], ["P", "4e", 0.341, 0.6267, 0.1352]]}}, "measured": ["Measured at an unlisted temperature: a = 5.551 Å, b = 5.549 Å, c = 5.614 Å and β = 114.71° (Jeitschko et al., Journal of Solid State Chemistry 52, 320, 1984; COD 1536136). The relaxed volume is 2.3% larger. In the measured cell, the relaxed fractional coordinates put every atom within 0.03 Å of its measured place."], "notes_on_the_results": {"notes": ["Relaxed CoP₂: space group P2_1/c, 12 atoms in the primitive cell, 13.39 Å³ per atom, 5.00 g/cm³", "Neighbours: Co has 6 P at 2.21 to 2.31 Å and 1 Co at 2.70 Å [CoP₆ octahedron, angles 80 to 105°]. P1 has 3 Co (1 at 2.21, 1 at 2.22 and 1 at 2.24 Å) and 1 P at 2.22 Å. P2 has 1 P at 2.22 Å and 3 Co (2 at 2.30 and 1 at 2.31 Å).", "Formation energy: −0.340 eV per atom, from ferromagnetic fcc Co (space group Fm-3m; B3LYP puts this form 191 meV per atom lower than hcp Co) and black P (space group Cmce; measured enthalpies start from red P or else from white P, which lies higher).", "Magnetism: no moments. No lower state with moments came from a search in r²SCAN, or from a start with high spins in B3LYP.", "r²SCAN had relaxed the crystal to 12.93 Å³ per atom.", "Band gap (B3LYP): 1.05 eV, direct, at the zone-boundary point k = (0.5, 0, 0). If this gap lies between the filled and the empty d levels of Co, a hybrid may overstate it, since in pyrite HSE06 sets such levels over 1 eV farther apart than GW does (Zhang and Jiang, 2021, Front. Chem. 9, 747972). On this structure r²SCAN's gap is 0.43 eV, from the zone-boundary point k = (0.5, 0, 0) to a point near k = (0.06, 0.02, 0.19), and its least direct gap is 0.45 eV. Here k is in the reciprocal axes of the conventional cell."]}, "run_times": {"this_calculation": ["The learned potential PET-OMat, first guess at the structure, which DFT may not use (12 atoms): 7 s on 4 vCPUs (Intel Xeon).", "r²SCAN single point, 5 runs (12 atoms): from 6 s (48 k-points) to 12 s (256 k-points) on 4 vCPUs (AMD EPYC), summing to 47 s.", "r²SCAN relaxation (12 atoms, 128 k-points, 5 steps): 8 s on 16 vCPUs (Intel Xeon).", "B3LYP single point, 3 runs (12 atoms): from 12 s (96 k-points) to 26 s (48 k-points, spin-polarised) on 16 vCPUs, summing to 54 s.", "B3LYP single point (12 atoms, 48 k-points, spin-polarised): 4.2 min on 16 vCPUs (Intel Xeon).", "B3LYP relaxation (12 atoms, 48 k-points, 7 steps): 76 s on 16 vCPUs (Intel Xeon).", "r²SCAN single point with band energies (12 atoms, 150 k-points, bands at 225 k-points): 10 s on 16 vCPUs (AMD EPYC).", "r²SCAN single point with band energies (12 atoms, 150 k-points, bands at 35 k-points): 10 s on 4 vCPUs (AMD EPYC).", "B3LYP single point with band energies (12 atoms, 96 k-points, bands at 7 k-points): 2.0 min on 16 vCPUs (Intel Xeon).", "Together these used 2.4 vCPU-hours."]}}